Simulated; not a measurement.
{"formula": "Ta9VO25", "space_group": "I-4", "property": "point defect", "of": {"defect": "W on Ta's site", "site": ["Ta", "2a", 0, 0, 0]}, "method": {"name": "DD-RSH-CAM supercell at one k-point, with the atoms held where r²SCAN left them after a search in PBEsol, and corrected for its size", "program": "VASP 6.6.1, with our DFT code for the band gap and the permittivities, and pydefect 0.10.1 for the correction", "known_error": "Seventeen donors' levels were 0.19 eV from measured ones on average, but the six deeper than 0.1 eV were 0.4 off and the worst 1.7."}, "notes": ["VASP then ran DD-RSH-CAM on three of the defect's structures and on the perfect cell, with the atoms held. Those are the states that were stable in r²SCAN or might become so, and the hybrid hasn't tested any other charge. The valence-band top is the perfect cell's highest level, moved by r²SCAN's step from its k-point to the true top, and the gap of 5.3 eV is DD-RSH-CAM's by our DFT code. These values leave out spin–orbit coupling, which hardly changes the ground state's gap. DD-RSH-CAM's share of exact exchange falls from 100% at short range to 21% at long range, which is the inverse of the crystal's electronic permittivity, and is half way between at 0.4 Å. Where a band edge is made of d levels whose shell isn't full, DD-RSH-CAM's gap can be far too wide: by 1 to 3 eV in the monoxides from MnO to NiO (Liu et al., 2020, J. Phys.: Condens. Matter 32, 015502). In our tests it is 0.7 eV too wide in TiO₂, whose shell is empty, and in LiCoO₂, whose cobalt has no moment, it is 6.5 eV where HSE06 gives 4.2.", "Only the nearest neighbours are listed, so longer bonds may be left out.", "The remaining notes are on the crystal's structure and ground state.", "In our tests on thirteen oxides of pentavalent V, the gap in r²SCAN was from 13% narrower than the measured one to 30% wider, and more often wider."], "caution": "Some of these results are doubtful; see the notes after them.", "values": {"host_band_gap_eV": 5.29, "stable_charges": [1, 0], "further_charges_may_be_stable": true, "transition_levels": [{"charges": "+1/0", "above_valence_band_eV": 3.6, "below_conduction_band_eV": 1.69}]}, "structure": {"cell": {"a": 15.734, "c": 3.828}, "sites": [["Ta", "2a", 0, 0, 0], ["Ta", "8g", 0.1033, 0.2201, 0.9984], ["Ta", "8g", 0.1184, 0.6764, 0.997], ["V", "2c", 0, 0.5, 0.25], ["O", "2b", 0, 0, 0.5], ["O", "8g", 0.0114, 0.7211, 0.9954], ["O", "8g", 0.052, 0.1157, 0], ["O", "8g", 0.0563, 0.4275, 0.4885], ["O", "8g", 0.1128, 0.2524, 0.4975], ["O", "8g", 0.1475, 0.6585, 0.5024], ["O", "8g", 0.1767, 0.7833, 0.0066]], "relaxed_in": "r²SCAN", "starting_structure": "a calculated one from the Materials Project"}, "ground_state": {"method": "r²SCAN", "program": "our DFT code", "energy_above_hull_meV_per_atom": 0, "magnetic_order": "none"}, "notes_on_the_results": {"notes": ["Charges from +1 to −1 were calculated, in a supercell of 105 atoms whose images lie 11.5 Å apart. There, at one mean-value k-point, away from Γ, VASP relaxed ten defect structures with PBEsol, and then, with r²SCAN, the best at each charge that the defect held. A relaxation stops, often at its first step in the second functional, once it is predicted to gain under 4 meV more in the first or 8 meV in the second, and that gain is counted. One that runs out of steps may have up to 50 meV left. The size correction (after Kumagai and Oba) uses a static permittivity of 35 to 55 by axis. Of three sites it is on the one that is lowest at a charge of +1, by 0.16 and 0.17 eV in PBEsol. Its other charges were started only there, and on another site its levels may differ.", "As the Fermi level rises through the gap, the defect's charge goes from +1 to 0. (+1/0) lies 3.60 eV above the valence-band top and 1.69 eV below the conduction-band bottom. No negative state was found to be stable in the gap (though the crossing (0/−1) lies only 0.10 eV inside the conduction band).", "Counting from the valence-band top, the study from r²SCAN's energies, in HSE06's gap of 4.0 eV, has (+1/0) at 3.22 eV. That puts (+1/0) 0.83 eV below HSE06's conduction-band bottom.", "At a charge of +1, it has 6 O at 1.83 to 1.95 Å, where Ta had 6 O at 1.91 to 2.00 Å. At a charge of 0, with one unpaired electron and 71% of the atoms' spin on one W, it has 6 O at 1.84 to 1.98 Å, where Ta had 6 O at 1.91 to 2.00 Å.", "At a charge of −1, DD-RSH-CAM leaves a force of 1.3 eV/Å, net of any in the perfect cell, on an atom of a localised state that misses being stable by 0.10 eV, so that state might gain up to some tenths of an eV by relaxing.", "Where W has a partly filled d or f shell, its levels are less sure, since its structures and spins are r²SCAN's, and a hybrid too can misplace such a shell. At a charge of −1 the extra electrons spread widely from each of the search's usual starting structures that settled in PBEsol, whose conduction band lies too low. So four distorted starting structures were relaxed again at a k-point where that band lies 0.19 eV higher. None gave a settled structure with those electrons localised in the gap. A DX centre isn't ruled out."]}, "run_times": {"this_property": ["Our DFT code, r²SCAN DFPT permittivity and Born charges with their ground state (35 atoms, 24 k-points, further k-points of its own for the field's response): 47 s on 16 vCPUs (AMD EPYC).", "Our DFT code, RPA@r²SCAN dielectric matrix at one q-point with its ground state (35 atoms, 3 k-points, 1,977 empty bands, 150 eV screening cutoff): 2.6 min on 16 vCPUs (AMD EPYC).", "Our DFT code, DD-RSH-CAM single point (35 atoms, 24 k-points): 4.2 min on 16 vCPUs (AMD EPYC).", "Our DFT code, DD-RSH-CAM's screened stand-in single point with band energies (35 atoms, 24 k-points, bands at 3 k-points): 6.2 min on 16 vCPUs (AMD EPYC).", "Our DFT code, r²SCAN single point (35 atoms, 24 k-points): 26 s on 4 vCPUs (AMD EPYC).", "Our DFT code, HSE06 single point with band energies (35 atoms, 24 k-points, bands at 3 k-points): 5.2 min on 16 vCPUs (AMD EPYC).", "Our DFT code, r²SCAN single point with band energies (35 atoms, 40 k-points, bands at 4 k-points): 15 s on 16 vCPUs (AMD EPYC).", "Our DFT code, r²SCAN DFPT Γ-point phonons, permittivity and Born charges with their ground state (35 atoms, 24 k-points, further k-points of its own for the field's response): 2.6 min on 16 vCPUs (AMD EPYC).", "Our DFT code, r²SCAN DFPT Γ-point phonons with their ground state (35 atoms, 80 k-points): 4.8 min on 16 vCPUs (AMD EPYC).", "pydefect, finite-size charge corrections, 12 runs: 2 to 4 s each on 4 vCPUs, summing to 29 s.", "Its runs, timed or not, include those on the perfect crystal, and the semilocal search for the defect's structures."]}}